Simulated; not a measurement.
{"formula": "KMn(SO4)2", "space_group": "C2/m", "property": "magnetic ordering temperature, exchange couplings and magnons", "method": {"name": "r²SCAN+U (U = 1.7 eV on Mn) fit to collinear orders' energies, with a classical Monte Carlo", "program": "The DFT code and UppASD 6.0.2", "known_error": "On oxides and fluorides with a U it was mostly too low, and came within a quarter of the measured ordering temperature for 7 of 9 in our first test but only 1 of 11 in a second, where it gave 0.1 to 2 times the measured one, and it was far too high for a ferromagnetic iodide."}, "notes": ["These values belong to the calculated collinear order, which may well not be the real one, and another order would have others.", "The couplings are from the energies of collinear orders, with the relaxed crystal held. 10 runs were made, in cells of up to 24 atoms. The k-meshes have 32 to 36 points.", "They are fitted to E = −Σ J e·e over pairs of unit vectors, so a positive J favours parallel spins. There are 5 couplings, out to 9.3 Å, which take in those of longer bonds. The fit has no separate term for 2 bonds within that reach, the shortest at 8.44 Å, so their couplings are either missing or taken in by others. They have as many terms as there are energies, so nothing tests the fit.", "The model leaves out anisotropy, which can hold a collinear order against a small gain.", "The Curie–Weiss temperature is much rougher than an ordering temperature, and can have the wrong sign where couplings compete.", "A coupling's neighbours are the number of such pairs that an atom of its first site has, on average.", "With the same couplings, quantum spins S would have mean-field and Curie–Weiss temperatures (S + 1)/S times as large as these classical ones.", "With a U the couplings and magnons may still be too strong. Classical spins order too low, which can hide that in the temperature.", "The remaining notes are on the crystal's structure and ground state.", "In our tests on oxides, the gap in r²SCAN with a U missed measured ones by 0.5 eV on average, and was about as often too wide as too narrow.", "r²SCAN+U can choose the wrong magnetic order, or give one to a crystal that really has none."], "caution": "Some of these results are doubtful; see the notes after them.", "structure": {"cell": {"a": 8.441, "b": 5.09, "c": 7.818, "beta": 92.22}, "sites": [["K", "2a", 0, 0, 0], ["Mn", "2c", 0, 0, 0.5], ["S", "4i", 0.3716, 0, 0.6982], ["O", "4i", 0.2492, 0, 0.5628], ["O", "4i", 0.3168, 0, 0.8714], ["O", "8j", 0.023, 0.2623, 0.3209]], "relaxed_in": "r²SCAN+U (U = 1.7 eV on Mn)", "starting_structure": "a calculated one, made by putting other elements into a structure from the Materials Project or the Crystallography Open Database and relaxing it with the learned potential PET-OMat"}, "values": {"neel_temperature_K": null, "mean_field_temperature_K": null, "curie_weiss_temperature_K": -20, "model_keeps_the_order": false, "magnon_bandwidth_meV": null, "mean_spins_with_what_they_induce_μB": {"Mn": 4.0}, "chief_couplings": [{"pair": "Mn–Mn", "distance_Å": 4.93, "neighbours": 4, "spins": "half opposed", "J_meV": -0.53}, {"pair": "Mn–Mn", "distance_Å": 5.09, "neighbours": 2, "spins": "opposed", "J_meV": -1.59}, {"pair": "Mn–Mn", "distance_Å": 7.82, "neighbours": 2, "spins": "parallel", "J_meV": 0.0}, {"pair": "Mn–Mn", "distance_Å": 9.1, "neighbours": 4, "spins": "half opposed", "J_meV": 0.0}, {"pair": "Mn–Mn", "distance_Å": 9.33, "neighbours": 4, "spins": "opposed", "J_meV": 0.0}]}, "ground_state": {"method": "r²SCAN+U", "program": "dft", "energy_above_hull_meV_per_atom": 0, "magnetic_order": "antiferromagnetic"}, "notes_on_the_results": {"notes": ["All of one atom's couplings add up to: Mn +3.18 meV. In such a sum each counts as positive where it favours this order. In the model, parallel spins lie 4.2 meV per spin above this order, with the structure held.", "Cooled in UppASD, the model ends in a spiral or canted state, 0.10 meV per spin below this order. That gain is 5.6% of the cooled state's energy. In that state the Mn–Mn pairs at 4.93 Å that are parallel in this order have a mean cosine of −0.17, and the Mn–Mn pairs at 4.93 Å that are opposed in this order have a mean cosine of −0.17.", "In a classical Monte Carlo (UppASD) the cooled state orders at 2.5 K, against 13 K in mean field. Since that state isn't the collinear order that was calculated, neither of its temperatures is given as a value. In one direction its order has next to no stiffness, since its layers or chains are hardly coupled or since couplings cancel, and a lone layer or chain of such spins never quite orders. So the Monte Carlo's figure is only an estimate: the temperature at which the order spreads across the finite sample that was simulated, or across one of its layers. Whether and where the real crystal orders would depend on its anisotropy and on quantum fluctuations, which are left out."]}, "run_times": {"this_property": ["r²SCAN+U single point, 10 runs (24 atoms, spin-polarised): from 8 s to 27 s (both of those: 32 k-points) on 16 vCPUs, summing to 2.0 min.", "UppASD, classical Heisenberg Monte Carlo temperature scan with the model's ground state (2 spins and 16 couplings per cell, supercells of some thousands of spins): 28 s on 16 vCPUs (AMD EPYC).", "Together these used 40 vCPU-minutes."]}}